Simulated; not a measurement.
{"material": "amorphous SiO₂/largely crystalline HfO₂ with an oxide layer of 75% Ge and 25% Ca", "family": "dipole layers between amorphous silica and largely crystalline hafnia", "design": {"dopant": "Ge", "codopant": "Ca", "share": 25}, "added_cations_1e14_per_cm2": {"Ca": 1.81, "Ge": 5.44}, "method": "Learned potentials made this structure. NEP89 quenched the two films, and PET-MAD relaxed them, and then, with every mass set to 25 u, melted the middle of the stack at 5000 K, held it at 3200 K for 4.5 ps, cooled it to 1400 K in 9 ps and then to 100 K, and relaxed it. r²SCAN at 500 eV (PAW, Γ point, dipole correction) then relaxed it for up to 12 steps, towards 0.12 eV/Å. Atoms tagged 0 stayed where the potentials put them, and those tagged 2 moved as one body. The undoped stacks' and crystalline oxides' values were calculated beforehand in the DFT code, with the same PAW files. A threshold shift is the vacuum step of a blank, which is the same stack with a layer of HfO₂, less this stack's.", "check_against_measurements": "This method missed its check: for six elements, differences between mean shifts were 0.32 V off, where 0.25 was allowed and predicting no change gives 0.44. That supports a large change's direction, and not its size. The other quantities are unchecked. No measured shift was compared for Ca. No measured shift was compared for Ge.", "limits": "There is no silicon channel, gate metal or fixed charge, and the layer was put at the interface by hand. The potentials have no explicit long-range electrostatics. PET-MAD's energies favour large dipoles more than r²SCAN's do, so it probably exaggerates differences between layers. The slab's free faces can set its gap. The melt's height is fixed by an assumed volume for each oxide, which the added thickness mostly repeats.", "note": "This is one small glass. Its step scatters from glass to glass by 0.6 to 1.2 V, depending on the layer, so only the mean of many is a prediction. A state's shares are as the DFT code divides it among the atoms, and another division would give other shares.", "zero_of_the_shifts": "The blank only adds HfO₂ to HfO₂, which should shift nothing, yet its vacuum step lies 0.26 ± 0.05 V from that of the stack with no layer, for an unknown cause. So the zero of these shifts is unsure by about that much, and those from the blank were mostly more negative than the measured ones. This layer's mean shift is negative from the blank and positive from the stack with no layer, so the calculation doesn't show which way it moves a threshold.", "threshold_shift_of_all_cells_V": {"mean": -0.26, "standard_error": 0.087, "cells": 128, "mean_from_the_stack_with_no_layer": 0.005}, "r2SCAN": {"vacuum_step_hafnia_less_silica_eV": -0.961, "slab_gap_eV": 3.775, "highest_filled_state_shares": {"O": 0.96, "Si": 0.0, "Hf": 0.04, "Ca": 0.0, "Ge": 0.0}, "lowest_empty_state_shares": {"O": 0.59, "Si": 0.07, "Hf": 0.08, "Ca": 0.01, "Ge": 0.26}, "threshold_shift_V": -0.141, "largest_force_left_eV_per_angstrom": 0.095, "dopants": {"Ca": {"effective_coordination_number": 5.33, "oxygen_bond_angstrom": 2.348, "share_of_its_oxygens_on_Si": 0.33, "share_of_its_oxygens_on_Hf": 0.83}, "Ge": {"effective_coordination_number": 3.96, "oxygen_bond_angstrom": 1.762, "share_of_its_oxygens_on_Si": 0.59, "share_of_its_oxygens_on_Hf": 0.36}}, "Si_O_Si_bridges": 38, "oxygens_on_one_Si": 20, "O_O_bonds": 0}, "structure_from_the_learned_potentials": {"cell_angstrom": [10.5, 10.5, 29.0], "elements": "O Si O Si O O Si Si O Si O Si O O O O Si O O O O Si Si O O O Si O O O O O Si O O O O Si O O O O Si O O Si Si Si O O O Si O O Si O O O O O O Si Si O O O O O Si Si Si Si O O O O O Hf O Hf O Hf O O O O Hf O O O Hf O O O Hf Hf O O O O O Hf O O O Hf O O O O O Hf Hf Hf Hf Hf Hf O O Hf O O O O Hf Hf O Hf O O Hf O Hf O O O O Hf Hf Hf O O O O Ca O O O O Ge O Ge Ge O O Ca O O O Ge O Ge Ge O O O", "tags": "1100011110000011101010000110011010101000100101000000110010011111111111001212111211112212122112111112212212221221121221222122121222221111221212111111111111111111111111", "positions_angstrom": [[0.504, 0.312, 14.884], [7.688, 2.044, 13.194], [5.775, 4.204, 5.524], [0.482, 7.724, 6.167], [7.397, 4.171, 7.534], [3.463, 5.519, 11.621], [5.432, 9.436, 10.781], [3.541, 2.771, 14.244], [7.042, 3.092, 12.155], [7.151, 4.893, 6.087], [1.87, 5.605, 8.402], [2.647, 4.184, 8.413], [4.549, 8.046, 6.425], [10.038, 4.964, 7.399], [7.05, 2.791, 9.626], [6.518, 5.256, 10.558], [6.281, 6.657, 9.826], [0.224, 9.252, 5.623], [7.606, 7.574, 9.614], [6.677, 8.81, 7.538], [1.905, 0.385, 9.808], [1.114, 0.074, 6.075], [10.056, 5.0, 5.767], [2.691, 8.866, 8.328], [0.391, 0.531, 7.444], [0.858, 5.105, 11.97], [2.24, 7.807, 14.484], [0.072, 7.45, 7.743], [1.223, 1.496, 5.294], [10.227, 6.169, 9.888], [2.82, 1.863, 15.383], [8.544, 4.627, 5.263], [2.78, 9.56, 9.74], [0.797, 4.043, 5.287], [2.951, 3.736, 9.926], [3.434, 2.932, 5.578], [6.824, 9.905, 10.097], [5.918, 7.465, 7.056], [4.088, 4.281, 7.677], [10.306, 6.548, 5.285], [4.613, 1.747, 13.536], [8.363, 1.619, 7.629], [0.286, 5.98, 8.423], [8.936, 4.288, 10.948], [2.669, 10.062, 6.129], [9.388, 4.34, 18.948], [9.507, 0.617, 8.251], [7.537, 9.067, 8.884], [5.611, 6.534, 8.348], [2.092, 7.518, 6.115], [8.942, 9.605, 8.356], [4.738, 3.371, 6.481], [6.93, 0.592, 13.116], [9.878, 1.098, 9.757], [7.131, 2.637, 8.018], [1.788, 3.089, 7.54], [9.456, 8.169, 16.976], [5.706, 2.26, 7.251], [6.842, 6.506, 6.119], [9.225, 6.569, 12.316], [4.324, 10.031, 9.817], [7.391, 3.873, 10.788], [5.361, 0.338, 13.485], [5.271, 7.7, 10.815], [3.362, 7.865, 13.297], [2.475, 8.364, 10.812], [4.235, 4.058, 15.003], [0.73, 0.14, 11.949], [0.744, 1.148, 10.658], [9.941, 5.506, 11.329], [1.808, 2.898, 5.903], [3.081, 8.616, 6.763], [7.147, 4.697, 16.463], [2.026, 9.045, 23.733], [6.79, 8.618, 16.888], [5.526, 9.043, 23.729], [5.132, 0.321, 19.802], [3.648, 9.387, 19.433], [5.203, 8.168, 20.08], [3.777, 2.645, 23.295], [9.771, 5.425, 17.721], [2.363, 3.896, 18.386], [7.334, 2.519, 14.668], [4.251, 3.4, 19.124], [3.779, 4.115, 21.904], [7.279, 4.114, 21.913], [8.094, 6.748, 16.481], [2.035, 6.602, 23.678], [2.332, 7.921, 19.839], [0.276, 4.118, 21.916], [7.276, 2.641, 23.3], [8.168, 0.667, 16.851], [7.951, 7.513, 14.619], [9.026, 6.601, 23.684], [4.527, 1.575, 18.433], [0.565, 1.256, 19.504], [9.783, 3.162, 16.132], [4.031, 5.224, 17.556], [2.153, 5.27, 19.842], [2.03, 3.794, 23.725], [7.281, 1.389, 21.714], [6.081, 4.454, 18.222], [3.785, 6.643, 21.719], [0.269, 1.392, 21.718], [3.997, 7.847, 17.975], [5.529, 5.232, 22.201], [0.274, 9.363, 21.919], [7.28, 6.641, 21.722], [0.216, 3.326, 19.067], [3.775, 9.363, 21.912], [9.025, 3.792, 23.733], [1.902, 0.358, 16.268], [3.778, 6.522, 19.542], [3.778, 7.894, 23.306], [4.87, 8.653, 16.359], [0.276, 7.897, 23.313], [9.027, 5.233, 22.209], [0.431, 0.086, 17.759], [5.528, 1.349, 23.665], [7.277, 7.893, 23.309], [3.776, 1.388, 21.713], [9.34, 0.367, 19.796], [7.279, 9.361, 21.915], [5.528, 6.599, 23.679], [9.006, 9.804, 18.031], [0.275, 2.645, 23.303], [7.008, 6.34, 18.213], [5.528, 10.477, 22.196], [0.279, 6.644, 21.727], [9.025, 9.044, 23.737], [2.025, 10.48, 22.202], [5.524, 3.791, 23.726], [6.989, 7.382, 19.877], [9.733, 5.929, 15.178], [9.248, 1.656, 13.04], [9.13, 5.406, 20.115], [2.025, 1.353, 23.67], [9.025, 10.481, 22.203], [7.878, 2.678, 16.5], [2.03, 5.234, 22.203], [0.753, 7.881, 13.894], [9.023, 1.35, 23.676], [2.071, 0.086, 20.088], [5.575, 5.511, 20.027], [0.177, 7.2, 19.578], [0.994, 2.649, 11.074], [4.995, 9.839, 12.26], [2.647, 9.031, 15.512], [5.353, 10.022, 14.872], [0.001, 4.728, 16.172], [5.043, 6.851, 15.535], [3.399, 7.191, 11.698], [9.524, 7.496, 13.765], [5.958, 2.475, 17.416], [8.029, 3.519, 18.629], [7.668, 9.771, 15.055], [2.632, 3.306, 13.047], [3.761, 10.348, 17.495], [8.619, 8.384, 19.502], [10.228, 0.207, 13.338], [1.648, 4.466, 16.641], [2.151, 3.986, 11.497], [3.872, 5.583, 15.765], [2.395, 6.378, 15.249], [2.33, 1.902, 18.153], [9.171, 9.299, 13.385]]}, "structure_after_r2SCAN": {"cell_angstrom": [10.5, 10.5, 29.0], "elements": "O Si O Si O O Si Si O Si O Si O O O O Si O O O O Si Si O O O Si O O O O O Si O O O O Si O O O O Si O O Si Si Si O O O Si O O Si O O O O O O Si Si O O O O O Si Si Si Si O O O O O Hf O Hf O Hf O O O O Hf O O O Hf O O O Hf Hf O O O O O Hf O O O Hf O O O O O Hf Hf Hf Hf Hf Hf O O Hf O O O O Hf Hf O Hf O O Hf O Hf O O O O Hf Hf Hf O O O O Ca O O O O Ge O Ge Ge O O Ca O O O Ge O Ge Ge O O O", "tags": "1100011110000011101010000110011010101000100101000000110010011111111111001212111211112212122112111112212212221221121221222122121222221111221212111111111111111111111111", "positions_angstrom": [[0.544, 0.348, 14.901], [7.67, 2.037, 13.215], [5.775, 4.204, 5.524], [0.482, 7.724, 6.167], [7.397, 4.171, 7.534], [3.405, 5.567, 11.536], [5.426, 9.453, 10.763], [3.557, 2.788, 14.246], [7.029, 3.087, 12.171], [7.151, 4.893, 6.087], [1.87, 5.605, 8.402], [2.647, 4.184, 8.413], [4.549, 8.046, 6.425], [10.038, 4.964, 7.399], [7.064, 2.806, 9.628], [6.495, 5.263, 10.566], [6.272, 6.666, 9.831], [0.224, 9.252, 5.623], [7.604, 7.571, 9.607], [6.677, 8.81, 7.538], [1.914, 0.423, 9.813], [1.114, 0.074, 6.075], [10.056, 5.0, 5.767], [2.691, 8.866, 8.328], [0.391, 0.531, 7.444], [0.832, 5.102, 11.992], [2.242, 7.814, 14.52], [0.072, 7.45, 7.743], [1.223, 1.496, 5.294], [10.218, 6.152, 9.884], [2.842, 1.883, 15.39], [8.544, 4.627, 5.263], [2.788, 9.602, 9.722], [0.797, 4.043, 5.287], [2.912, 3.712, 9.924], [3.434, 2.932, 5.578], [6.831, 9.908, 10.096], [5.918, 7.465, 7.056], [4.088, 4.281, 7.677], [10.306, 6.548, 5.285], [4.615, 1.747, 13.548], [8.363, 1.619, 7.629], [0.286, 5.98, 8.423], [8.902, 4.324, 10.996], [2.669, 10.062, 6.129], [9.432, 4.333, 18.962], [9.507, 0.617, 8.251], [7.537, 9.067, 8.884], [5.611, 6.534, 8.348], [2.092, 7.518, 6.115], [8.942, 9.605, 8.356], [4.738, 3.371, 6.481], [6.924, 0.58, 13.112], [9.88, 1.102, 9.753], [7.131, 2.637, 8.018], [1.788, 3.089, 7.54], [9.476, 8.159, 16.993], [5.706, 2.26, 7.251], [6.842, 6.506, 6.119], [9.252, 6.639, 12.305], [4.342, 10.052, 9.772], [7.37, 3.881, 10.809], [5.352, 0.331, 13.482], [5.263, 7.72, 10.797], [3.356, 7.855, 13.321], [2.49, 8.443, 10.838], [4.254, 4.077, 14.998], [0.707, 0.148, 11.956], [0.735, 1.155, 10.668], [9.929, 5.53, 11.342], [1.808, 2.898, 5.903], [3.081, 8.616, 6.763], [7.154, 4.676, 16.477], [2.098, 9.061, 23.758], [6.79, 8.607, 16.898], [5.598, 9.059, 23.754], [5.184, 0.321, 19.826], [3.698, 9.383, 19.472], [5.263, 8.157, 20.085], [3.849, 2.662, 23.32], [9.803, 5.402, 17.721], [2.398, 3.901, 18.398], [7.298, 2.484, 14.695], [4.279, 3.41, 19.145], [3.851, 4.131, 21.929], [7.35, 4.13, 21.938], [8.117, 6.728, 16.493], [2.107, 6.618, 23.702], [2.395, 7.919, 19.914], [0.348, 4.134, 21.942], [7.347, 2.657, 23.325], [8.202, 0.652, 16.862], [7.974, 7.525, 14.644], [9.097, 6.617, 23.71], [4.557, 1.577, 18.479], [0.614, 1.251, 19.533], [9.78, 3.154, 16.135], [4.041, 5.217, 17.564], [2.201, 5.264, 19.872], [2.102, 3.81, 23.75], [7.352, 1.405, 21.738], [6.119, 4.452, 18.246], [3.856, 6.659, 21.744], [0.34, 1.408, 21.744], [4.01, 7.845, 18.007], [5.601, 5.248, 22.226], [0.346, 9.38, 21.944], [7.351, 6.658, 21.747], [0.256, 3.323, 19.085], [3.847, 9.379, 21.937], [9.096, 3.808, 23.758], [1.938, 0.376, 16.292], [3.827, 6.517, 19.577], [3.849, 7.91, 23.331], [4.877, 8.65, 16.388], [0.348, 7.913, 23.338], [9.098, 5.249, 22.234], [0.477, 0.082, 17.779], [5.599, 1.365, 23.69], [7.348, 7.91, 23.334], [3.847, 1.404, 21.738], [9.401, 0.355, 19.824], [7.35, 9.377, 21.94], [5.6, 6.615, 23.704], [9.059, 9.802, 18.049], [0.346, 2.661, 23.328], [7.054, 6.33, 18.23], [5.599, 10.493, 22.221], [0.35, 6.66, 21.752], [9.096, 9.06, 23.762], [2.096, 10.496, 22.227], [5.596, 3.807, 23.751], [7.046, 7.37, 19.897], [9.75, 5.908, 15.179], [9.239, 1.676, 13.086], [9.195, 5.405, 20.129], [2.096, 1.369, 23.695], [9.096, 10.497, 22.228], [7.888, 2.656, 16.518], [2.101, 5.25, 22.228], [0.761, 7.894, 13.931], [9.094, 1.366, 23.701], [2.133, 0.102, 20.109], [5.633, 5.51, 20.048], [0.246, 7.192, 19.602], [0.973, 2.65, 11.112], [4.966, 9.868, 12.232], [2.655, 9.04, 15.539], [5.342, 9.995, 14.857], [0.025, 4.708, 16.172], [5.044, 6.856, 15.555], [3.369, 7.228, 11.707], [9.537, 7.52, 13.786], [6.0, 2.456, 17.472], [8.071, 3.518, 18.643], [7.662, 9.771, 15.08], [2.663, 3.345, 13.045], [3.803, 10.353, 17.52], [8.667, 8.373, 19.511], [10.238, 0.238, 13.371], [1.671, 4.433, 16.641], [2.128, 3.994, 11.503], [3.877, 5.585, 15.787], [2.398, 6.394, 15.299], [2.364, 1.907, 18.164], [9.192, 9.326, 13.431]]}, "run_times": ["melt and quench of 2 cells with the learned potential PET-MAD, 64 runs (166 atoms): 2,285 to 4,811 s each on 4 vCPUs (AMD EPYC, Intel Xeon).", "r²SCAN relaxation, 128 runs (166 atoms): 95 to 694 s each on 16 vCPUs (AMD EPYC, Intel Xeon).", "HSE06 single point, 4 runs (166 atoms): 393 to 558 s each on 16 vCPUs (AMD EPYC)."]}